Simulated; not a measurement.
{"material": "amorphous SiO₂/largely crystalline HfO₂ with an oxide layer of 75% Zr and 25% Ga", "family": "dipole layers between amorphous silica and largely crystalline hafnia", "design": {"dopant": "Ga", "codopant": "Zr", "share": 75}, "added_cations_1e14_per_cm2": {"Ga": 1.81, "Zr": 5.44}, "method": "Learned potentials made this structure. NEP89 quenched the two films, and PET-MAD relaxed them, and then, with every mass set to 25 u, melted the middle of the stack at 5000 K, held it at 3200 K for 4.5 ps, cooled it to 1400 K in 9 ps and then to 100 K, and relaxed it. r²SCAN at 500 eV (PAW, Γ point, dipole correction) then relaxed it for up to 12 steps, towards 0.12 eV/Å. Atoms tagged 0 stayed where the potentials put them, and those tagged 2 moved as one body. The undoped stacks' and crystalline oxides' values were calculated beforehand in the DFT code, with the same PAW files. A threshold shift is the vacuum step of a blank, which is the same stack with a layer of HfO₂, less this stack's.", "check_against_measurements": "This method missed its check: for six elements, differences between mean shifts were 0.32 V off, where 0.25 was allowed and predicting no change gives 0.44. That supports a large change's direction, and not its size. The other quantities are unchecked. No measured shift was compared for Ga. No measured shift was compared for Zr.", "limits": "There is no silicon channel, gate metal or fixed charge, and the layer was put at the interface by hand. The potentials have no explicit long-range electrostatics. PET-MAD's energies favour large dipoles more than r²SCAN's do, so it probably exaggerates differences between layers. The slab's free faces can set its gap. The melt's height is fixed by an assumed volume for each oxide, which the added thickness mostly repeats.", "note": "This is one small glass. Its step scatters from glass to glass by 0.6 to 1.2 V, depending on the layer, so only the mean of many is a prediction. A state's shares are as the DFT code divides it among the atoms, and another division would give other shares.", "zero_of_the_shifts": "The blank only adds HfO₂ to HfO₂, which should shift nothing, yet its vacuum step lies 0.26 ± 0.05 V from that of the stack with no layer, for an unknown cause. So the zero of these shifts is unsure by about that much, and those from the blank were mostly more negative than the measured ones. This layer's mean shift is negative from the blank and positive from the stack with no layer, so the calculation doesn't show which way it moves a threshold.", "threshold_shift_of_all_cells_V": {"mean": -0.152, "standard_error": 0.068, "cells": 128, "mean_from_the_stack_with_no_layer": 0.113}, "r2SCAN": {"vacuum_step_hafnia_less_silica_eV": -1.099, "slab_gap_eV": 4.139, "highest_filled_state_shares": {"Si": 0.0, "O": 0.95, "Hf": 0.04, "Ga": 0.0, "Zr": 0.0}, "lowest_empty_state_shares": {"Si": 0.01, "O": 0.34, "Hf": 0.04, "Ga": 0.01, "Zr": 0.6}, "threshold_shift_V": -1.303, "largest_force_left_eV_per_angstrom": 0.281, "dopants": {"Ga": {"effective_coordination_number": 3.91, "oxygen_bond_angstrom": 1.861, "share_of_its_oxygens_on_Si": 0.0, "share_of_its_oxygens_on_Hf": 1.0}, "Zr": {"effective_coordination_number": 4.92, "oxygen_bond_angstrom": 2.061, "share_of_its_oxygens_on_Si": 0.55, "share_of_its_oxygens_on_Hf": 0.41}}, "Si_O_Si_bridges": 39, "oxygens_on_one_Si": 18, "O_O_bonds": 0}, "structure_from_the_learned_potentials": {"cell_angstrom": [10.5, 10.5, 29.0], "elements": "Si O O O O O Si Si Si O O Si O O O O Si O Si O O Si Si O O O Si O O Si O O Si Si O Si O Si O O Si Si Si O O O O O Si O O O O O O O O O Si O O O Si O Si O Si O O O Si O Hf Hf Hf O O O O O O O O O O O O Hf Hf Hf O O Hf Hf Hf O Hf Hf O Hf Hf O O O O O Hf O O O Hf Hf O Hf O O O Hf O Hf O O O O O O O O Hf O O O O O O Hf Hf Hf O Hf O O O O O Ga O Ga Zr O O O O O O Zr Zr Zr O O Zr O O O O O Zr", "tags": "11100010111010010101100000010100011110001100100101010010101101101001010122221122211221111112112221212121112211112111221221111222221221212221112211111111111111111111111", "positions_angstrom": [[8.085, 4.502, 11.083], [9.038, 5.01, 9.839], [4.015, 10.22, 9.669], [1.648, 9.165, 5.625], [3.771, 7.743, 5.247], [7.476, 1.032, 5.888], [1.077, 2.807, 16.342], [8.667, 5.42, 8.302], [8.249, 5.284, 15.292], [1.573, 2.717, 17.943], [4.428, 3.082, 11.263], [5.131, 8.196, 6.034], [0.78, 10.342, 18.157], [7.151, 5.95, 8.182], [3.136, 3.356, 7.191], [6.417, 7.977, 12.689], [9.757, 3.975, 6.279], [7.896, 5.809, 11.981], [4.71, 3.02, 7.163], [0.37, 10.272, 12.845], [1.862, 4.363, 9.39], [0.182, 9.459, 6.241], [2.316, 7.725, 5.944], [6.136, 0.165, 7.911], [9.752, 8.157, 5.904], [8.655, 4.036, 7.468], [6.038, 0.501, 6.351], [10.407, 0.287, 10.193], [9.465, 2.635, 5.474], [8.5, 2.847, 13.59], [4.958, 1.707, 6.225], [1.26, 6.576, 5.524], [10.224, 6.617, 6.089], [3.323, 9.083, 10.618], [2.965, 6.444, 12.739], [5.624, 2.799, 10.22], [7.069, 2.353, 14.226], [5.891, 5.716, 7.193], [1.317, 1.88, 8.492], [0.708, 3.971, 6.996], [5.655, 0.001, 9.447], [3.603, 2.935, 12.658], [0.189, 0.71, 8.651], [9.818, 6.382, 7.66], [9.686, 8.453, 11.484], [0.458, 9.828, 7.817], [9.933, 0.17, 5.526], [6.161, 1.281, 10.301], [9.016, 1.282, 6.242], [8.992, 4.18, 14.349], [6.062, 6.858, 6.019], [9.488, 1.607, 13.893], [9.345, 1.273, 7.862], [4.539, 5.926, 8.084], [3.496, 7.581, 9.926], [2.402, 7.455, 7.554], [8.423, 9.661, 13.877], [9.585, 5.311, 5.351], [0.248, 9.655, 11.341], [6.717, 3.958, 10.395], [4.741, 8.423, 7.605], [6.228, 0.14, 12.658], [9.796, 0.024, 14.031], [5.104, 2.772, 8.707], [5.886, 9.288, 11.917], [5.697, 9.625, 5.528], [1.774, 3.389, 8.061], [8.573, 3.233, 11.997], [5.662, 4.224, 6.593], [8.404, 6.738, 14.607], [3.788, 7.325, 8.361], [6.284, 9.263, 10.324], [4.48, 4.527, 23.313], [7.98, 9.779, 23.331], [6.23, 1.862, 22.216], [7.98, 0.747, 21.939], [2.909, 9.847, 19.55], [2.999, 10.041, 16.706], [6.232, 8.485, 23.7], [4.481, 3.274, 21.728], [7.984, 8.529, 21.746], [9.026, 5.21, 16.688], [7.802, 1.943, 18.045], [6.228, 5.674, 23.746], [6.227, 0.428, 23.752], [3.356, 1.417, 13.091], [6.289, 2.032, 20.153], [3.02, 5.706, 17.619], [4.326, 8.384, 19.577], [5.342, 3.47, 15.451], [4.22, 4.199, 16.924], [4.48, 0.746, 21.931], [9.689, 6.207, 18.194], [1.001, 3.706, 19.627], [4.48, 9.781, 23.328], [0.98, 0.748, 21.932], [0.98, 4.528, 23.318], [8.082, 3.135, 19.632], [4.483, 8.526, 21.744], [6.64, 0.254, 14.627], [7.979, 4.527, 23.316], [1.074, 5.382, 18.33], [2.73, 0.431, 23.749], [8.775, 10.121, 19.012], [6.03, 9.613, 19.046], [9.78, 7.528, 20.055], [2.732, 7.117, 22.225], [9.727, 3.235, 23.691], [9.477, 4.646, 19.526], [3.149, 4.596, 19.391], [4.544, 3.144, 19.563], [1.108, 8.559, 19.376], [9.733, 8.487, 23.701], [7.863, 8.576, 19.64], [9.886, 2.235, 20.052], [2.498, 9.054, 14.357], [7.981, 6.002, 21.933], [9.73, 1.865, 22.22], [6.13, 7.327, 20.191], [9.732, 7.118, 22.226], [2.732, 5.676, 23.746], [1.339, 4.271, 15.696], [10.397, 8.023, 17.655], [4.659, 6.836, 18.169], [2.712, 2.118, 20.067], [2.732, 3.235, 23.684], [0.976, 3.275, 21.734], [9.731, 0.43, 23.753], [2.73, 1.864, 22.214], [7.98, 3.275, 21.731], [6.315, 4.381, 19.185], [9.73, 5.675, 23.746], [0.982, 6.0, 21.932], [2.659, 7.35, 20.178], [0.981, 8.526, 21.744], [9.319, 0.56, 17.315], [0.98, 9.782, 23.327], [6.231, 7.118, 22.224], [6.229, 3.233, 23.685], [2.614, 0.838, 18.208], [2.303, 7.772, 17.801], [2.22, 3.773, 12.398], [4.482, 6.0, 21.927], [2.73, 8.488, 23.698], [4.325, 3.795, 13.842], [6.249, 6.107, 18.709], [5.064, 9.402, 14.741], [6.351, 0.734, 18.2], [8.396, 7.517, 12.814], [0.47, 5.732, 12.404], [1.772, 9.195, 10.934], [7.464, 0.036, 16.514], [7.757, 7.054, 18.267], [3.22, 6.54, 15.437], [2.136, 1.751, 15.724], [3.413, 0.398, 14.849], [1.326, 8.682, 16.229], [1.912, 5.316, 11.228], [10.355, 10.17, 15.55], [10.082, 2.256, 16.545], [1.518, 5.691, 14.243], [4.217, 9.007, 11.994], [5.107, 1.417, 15.482], [0.639, 7.181, 15.052], [4.622, 1.572, 18.2], [6.692, 4.907, 15.529], [3.954, 7.779, 14.027]]}, "structure_after_r2SCAN": {"cell_angstrom": [10.5, 10.5, 29.0], "elements": "Si O O O O O Si Si Si O O Si O O O O Si O Si O O Si Si O O O Si O O Si O O Si Si O Si O Si O O Si Si Si O O O O O Si O O O O O O O O O Si O O O Si O Si O Si O O O Si O Hf Hf Hf O O O O O O O O O O O O Hf Hf Hf O O Hf Hf Hf O Hf Hf O Hf Hf O O O O O Hf O O O Hf Hf O Hf O O O Hf O Hf O O O O O O O O Hf O O O O O O Hf Hf Hf O Hf O O O O O Ga O Ga Zr O O O O O O Zr Zr Zr O O Zr O O O O O Zr", "tags": "11100010111010010101100000010100011110001100100101010010101101101001010122221122211221111112112221212121112211112111221221111222221221212221112211111111111111111111111", "positions_angstrom": [[8.196, 4.459, 11.045], [9.098, 5.027, 9.809], [4.083, 10.169, 9.62], [1.648, 9.165, 5.625], [3.771, 7.743, 5.247], [7.476, 1.032, 5.888], [1.52, 2.885, 16.14], [8.667, 5.42, 8.302], [8.599, 5.192, 15.212], [1.925, 2.912, 17.748], [4.503, 3.27, 11.243], [5.131, 8.196, 6.034], [1.211, 10.564, 18.029], [7.151, 5.95, 8.182], [3.136, 3.356, 7.191], [6.574, 7.905, 12.597], [9.757, 3.975, 6.279], [8.012, 5.719, 12.002], [4.71, 3.02, 7.163], [0.598, 10.236, 12.738], [1.944, 4.36, 9.366], [0.182, 9.459, 6.241], [2.316, 7.725, 5.944], [6.136, 0.165, 7.911], [9.752, 8.157, 5.904], [8.655, 4.036, 7.468], [6.038, 0.501, 6.351], [10.462, 0.263, 10.184], [9.465, 2.635, 5.474], [8.698, 2.822, 13.467], [4.958, 1.707, 6.225], [1.26, 6.576, 5.524], [10.224, 6.617, 6.089], [3.459, 9.062, 10.629], [3.454, 6.443, 12.63], [5.663, 2.825, 10.205], [7.24, 2.454, 14.096], [5.891, 5.716, 7.193], [1.317, 1.88, 8.492], [0.708, 3.971, 6.996], [5.7, 0.001, 9.437], [3.775, 3.031, 12.692], [0.189, 0.71, 8.651], [9.818, 6.382, 7.66], [9.84, 8.393, 11.389], [0.458, 9.828, 7.817], [9.933, 0.17, 5.526], [6.107, 1.283, 10.336], [9.016, 1.282, 6.242], [9.314, 4.095, 14.234], [6.062, 6.858, 6.019], [9.462, 1.421, 13.753], [9.345, 1.273, 7.862], [4.539, 5.926, 8.084], [3.572, 7.529, 9.948], [2.402, 7.455, 7.554], [8.748, 9.431, 13.777], [9.585, 5.311, 5.351], [0.383, 9.606, 11.263], [6.833, 3.902, 10.353], [4.741, 8.423, 7.605], [6.65, 0.079, 12.545], [10.03, -0.085, 13.925], [5.104, 2.772, 8.707], [6.142, 9.27, 11.83], [5.697, 9.625, 5.528], [1.774, 3.389, 8.061], [8.776, 3.181, 11.879], [5.662, 4.224, 6.593], [8.75, 6.651, 14.533], [3.788, 7.325, 8.361], [6.43, 9.262, 10.221], [4.973, 4.74, 23.023], [8.473, 9.993, 23.041], [6.723, 2.076, 21.926], [8.473, 0.961, 21.649], [3.408, 10.022, 19.244], [3.345, 10.101, 16.49], [6.724, 8.698, 23.41], [4.974, 3.487, 21.438], [8.477, 8.742, 21.456], [9.373, 5.126, 16.614], [8.228, 2.128, 17.766], [6.721, 5.887, 23.456], [6.72, 0.642, 23.462], [3.564, 1.486, 13.014], [6.757, 2.24, 19.855], [3.464, 5.925, 17.455], [4.829, 8.6, 19.333], [5.674, 3.419, 15.43], [4.713, 4.252, 17.053], [4.973, 0.96, 21.641], [10.139, 6.381, 17.899], [1.463, 3.961, 19.39], [4.972, 9.994, 23.038], [1.472, 0.961, 21.642], [1.473, 4.742, 23.028], [8.59, 3.393, 19.335], [4.975, 8.74, 21.455], [7.05, 0.293, 14.52], [8.471, 4.74, 23.027], [1.508, 5.578, 18.002], [3.223, 0.644, 23.459], [9.182, 10.37, 18.867], [6.51, 9.814, 18.847], [10.251, 7.702, 19.781], [3.224, 7.33, 21.935], [10.219, 3.448, 23.402], [9.97, 4.907, 19.327], [3.484, 4.827, 19.266], [4.958, 3.435, 19.188], [1.584, 8.766, 19.128], [10.226, 8.7, 23.412], [8.369, 8.738, 19.364], [10.339, 2.453, 19.761], [2.959, 8.988, 14.182], [8.474, 6.216, 21.643], [10.222, 2.079, 21.93], [6.644, 7.51, 19.902], [10.224, 7.331, 21.936], [3.225, 5.889, 23.456], [1.759, 4.303, 15.439], [10.781, 8.252, 17.437], [5.127, 7.039, 17.92], [3.208, 2.311, 19.774], [3.224, 3.448, 23.394], [1.468, 3.488, 21.444], [10.224, 0.643, 23.463], [3.223, 2.077, 21.925], [8.472, 3.488, 21.441], [6.804, 4.609, 18.967], [10.223, 5.888, 23.456], [1.474, 6.213, 21.642], [3.165, 7.549, 19.893], [1.473, 8.739, 21.454], [9.754, 0.697, 17.129], [1.473, 9.995, 23.037], [6.724, 7.331, 21.935], [6.722, 3.446, 23.395], [3.029, 1.046, 17.946], [2.691, 7.898, 17.55], [2.413, 3.918, 12.504], [4.974, 6.213, 21.638], [3.223, 8.701, 23.408], [4.566, 3.811, 13.889], [6.733, 6.309, 18.407], [5.501, 9.402, 14.631], [6.786, 1.033, 18.303], [8.614, 7.456, 12.759], [0.898, 5.955, 12.193], [1.906, 9.171, 10.867], [8.091, 0.084, 16.197], [8.226, 7.251, 17.935], [3.679, 6.482, 15.309], [2.684, 1.838, 15.718], [3.833, 0.348, 14.692], [1.704, 8.733, 15.974], [2.318, 5.391, 11.106], [10.77, 10.212, 15.367], [10.54, 2.304, 16.207], [1.982, 5.722, 14.062], [4.454, 9.064, 11.933], [5.478, 1.376, 15.353], [1.032, 7.165, 14.923], [5.065, 1.755, 17.954], [7.032, 4.852, 15.466], [4.47, 7.731, 13.911]]}, "run_times": ["melt and quench of 2 cells with the learned potential PET-MAD, 64 runs (167 atoms): 3,161 to 8,061 s each on 4 vCPUs (AMD EPYC).", "r²SCAN relaxation, 128 runs (167 atoms): 102 to 1,540 s each on 16 vCPUs (AMD EPYC, Intel Xeon).", "HSE06 single point, 4 runs (167 atoms): 429 to 644 s each on 16 vCPUs (AMD EPYC)."]}